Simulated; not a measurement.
{"formula": "Ni14CuZn", "space_group": "Amm2", "property": "magnetic ground state among collinear orders", "method": {"name": "r²SCAN", "program": "dft", "known_error": "On metals of V to Ni other than oxides and halides in our tests, it told rightly whether a magnet has a net moment or is an antiferromagnet in 82 of 96, made strong magnets' net moments 14% too large on average, and gave moments to 13 of 22 that have no magnetic order. Its competing phases and elements may have used any of our builds. Put on one zero, their energies agreed within 0.13 meV per atom in nine of ten, but about one magnetic run in fifty ended in another state."}, "notes": ["The moments are spins alone, and a site's is that within a sphere whose radius is about 0.4 of its atom's shortest bond.", "A label such as Ni1 counts that element's sites, in the structure's order.", "Moments that are too large can reverse the polarisation's sign, as they do in iron.", "In our tests r²SCAN made most magnetic metals' net moments too large, a few by over half. A weak moment can be several times too large, and even a large one may not be real."], "caution": "Some of these results are doubtful; see the notes after them.", "values": {"magnetic_order": "ferromagnetic", "kind_of_order_is_decided_in_this_method": true, "net_moment_μB_per_formula_unit": 9.05, "magnetisation_T": 0.62, "site_moments_μB": {"Ni1": 0.79, "Ni2": 0.8, "Ni3": 0.72, "Ni4": 0.75, "Ni5": 0.78, "Ni6": 0.55, "Ni7": 0.7, "Zn": -0.03}, "spin_polarisation_at_fermi_level_percent": -68, "list_of_orders": [{"order": "parallel spins", "energy_meV_per_magnetic_atom": 0}, {"order": "spins opposed in all of the Ni4–Ni4 pairs at 4.07 Å (0.8 μB on only 6/7 of the Ni)", "energy_meV_per_magnetic_atom": 9.6}, {"order": "no moments", "energy_meV_per_magnetic_atom": 90}]}, "structure": {"cell": {"a": 8.105, "b": 4.933, "c": 8.565}, "sites": [["Ni", "2a", 0, 0, 0], ["Ni", "2a", 0, 0, 0.5001], ["Ni", "4c", 0.2489, 0, 0.1652], ["Ni", "4c", 0.2495, 0, 0.6656], ["Ni", "4d", 0, 0.2502, 0.2491], ["Ni", "4e", 0.5, 0.249, 0.5823], ["Ni", "8f", 0.2467, 0.2497, 0.9166], ["Cu", "2b", 0.5, 0, 0.8331], ["Zn", "2b", 0.5, 0, 0.3327]], "relaxed_in": "r²SCAN", "starting_structure": "a calculated one from the Alexandria database"}, "ground_state": {"method": "r²SCAN", "program": "dft", "energy_above_hull_meV_per_atom": 33}, "notes_on_the_results": {"notes": ["By their coarse meshes of k-points, the list's energies can be several meV off.", "The polarisation is averaged over about 0.1 eV, and is negative since it favours the minority spin.", "This is the lowest state found from 14 collinear starts. The list's distances and energies, per Ni, are from rougher runs with fewer k-points, on the structure relaxed from parallel spins. With the two compared states relaxed and with the full k-points, the best other state lies 9.8 meV per Ni higher."]}}